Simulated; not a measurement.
{"formula": "Ra2YbSnO6", "space_group": "Fm-3m", "property": "electric field gradients and quadrupole couplings", "method": {"name": "r²SCAN", "program": "dft", "known_error": "In our tests on 74 crystals, none a known magnet or with a U, 83 quadrupole couplings lay typically 10% from the measured ones, but small ones can be far off, and in four salts with nearly degenerate d orbitals Fe's Mössbauer splittings were mostly 1.6 to 3 times too large."}, "notes": ["The gradients are for atoms at rest. Vzz is the tensor's principal value of largest size. A coupling is the size of eQVzz/h, for the isotope's tabulated quadrupole moment Q (Stone, IAEA, INDC(NDS)-0833, 2021).", "Spin–orbit coupling is left out, which can move the gradients at and beside Yb and Sn. In our tests it moved some heavy elements' by next to nothing, and Bi's in Bi₂Se₃ by over half.", "We haven't compared a gradient at Ra with measurement, so the known error doesn't cover it.", "The remaining notes are on the crystal's structure and ground state.", "Nearly all the compounds of Ra from which the hull is built are copies of like elements' compounds, so a missing competing phase is likelier than usual.", "r²SCAN binds trivalent Yb too weakly, by about 0.6 eV for each Yb atom beyond its usual error, and divalent YbCl₂ by 0.4, in our tests against measurement. It also puts Yb's filled 4f levels too high, which narrows the gap of a compound of divalent Yb or closes it.", "r²SCAN can give a metal moments that are too large, or that the real one lacks, and can choose the wrong order."], "caution": "Some of these results are doubtful; see the notes after them.", "values": {"sites": {"Ra": {"Vzz_1e21_V_per_m2": -1.24, "asymmetry": 0.19}, "Yb": {"Vzz_1e21_V_per_m2": null}, "Sn": {"Vzz_1e21_V_per_m2": -2.57, "asymmetry": 0.09}, "O": {"Vzz_1e21_V_per_m2": 7.62, "asymmetry": 0.11, "Vzz_axis": "along ⟨100⟩ (along its bonds to Sn and Yb)", "isotope": "17O", "quadrupole_coupling_size_MHz": 4.72, "highest_NQR_line_MHz": 1.41}}}, "structure": {"cell": {"a": 8.502}, "sites": [["Ra", "8c", 0.25, 0.25, 0.25], ["Yb", "4a", 0, 0, 0], ["Sn", "4b", 0.5, 0.5, 0.5], ["O", "24e", 0.2554, 0, 0]], "relaxed_in": "r²SCAN", "starting_structure": "a guess, made by putting other elements into another crystal's structure, with its cell estimated from like compounds, by learned potentials and a fit to DFT's volumes"}, "ground_state": {"method": "r²SCAN", "program": "dft", "energy_above_hull_meV_per_atom": 3, "magnetic_order": "antiferromagnetic"}, "notes_on_the_results": {"notes": ["In 10²¹ V/m², Vzz comes out as −0.81 (asymmetry 0.40) at Yb. That isn't given as a value, since the f shell may be partly filled, and this calculation can't be relied on for which of its orbitals are filled.", "Among the atoms of O, Vzz lies along 3 different directions.", "By Löwdin's projections, O's p orbital along the axis of Vzz holds 1.53 electrons, and the two across it 1.72 each on average. These counts move charge from anions to cations, so they compare only between sites with like neighbours, and to about 0.03 electron. In our tests an imbalance of under 0.2 electron followed the gradient poorly.", "At Ra and Sn, a coarser mesh of k-points may change the gradient by up to a quarter, or by 0.04 × 10²¹ V/m² where it is small.", "The gradients are those of the magnetic state, whose order, uneven filling of the orbitals or slight distortion can give a site a gradient or an asymmetry that the structure's symmetry forbids. Where it makes a site's atoms differ, the largest is given. Vzz runs from +5.22 to +7.62 at O. An NQR line leaves out the hyperfine field of that order, which would split it.", "The remaining notes are on the crystal's structure and ground state.", "A distortion to a lower symmetry strains the crystal by up to 0.2% and shifts atoms by up to 0.01 Å, which is averaged out in the structure that is given.", "With an open 4f shell on Yb, the crystal may really have a gap: in our tests r²SCAN left none in NaYbS₂, to which HSE06 gave 2.2 eV."]}, "run_times": {"this_property": ["r²SCAN single point with electric field gradients, 2 runs (20 atoms, spin-polarised): 2.5 min (256 k-points) and 6.8 min (648 k-points) on 16 vCPUs (Intel Xeon).", "r²SCAN single point (20 atoms, 256 k-points, spin-polarised): 3.6 min on 16 vCPUs (Intel Xeon).", "Together these used 3.4 vCPU-hours."]}}